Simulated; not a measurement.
{"subject": "Diffusion of one Ta adatom on monolayer 1T-SnS₂", "series": ["Adatoms on monolayer 1T-SnS₂, in which the adatom changes", "Ta adatoms on free-standing monolayers, in which the monolayer changes"], "substrate": "The cell has Sn₁₆S₃₂ and one adatom, in 14.62 × 14.62 Å at 60°, and is 18.4 Å high. The sheet is free-standing, with no atom held, and its unstrained r²SCAN+rVV10 lattice constant is 3.655 Å. The clean slab was relaxed in each semilocal method, also from one random shake, which found nothing lower by over 0.02 eV.", "method": {"r²SCAN+rVV10": "Plane-wave PAW in the DFT code, with a cutoff of 450 eV (the middle of a smooth one), 2 × 2 k-points centred on Γ, Gaussian smearing of 0.01 eV extrapolated to zero, and a dipole correction. Spin is collinear, with a free moment. Each site and saddle is converged to 0.03 eV/Å on DFT's own forces, and each saddle's DFT curvature along its path is negative or nearly zero, unless a doubt says otherwise. Forces had an SCF tolerance of 1e-6 eV an atom, which is looser than the default. Each energy had the default, and the program's search for lower electronic states.", "rev-vdW-DF2": "Converged in the same way at its own lattice constant (+0.8%), with a cutoff of 420 eV. Its points began at r²SCAN+rVV10's, and it had no search of its own for other sites or paths.", "PBEsol": "Converged in the same way at its own lattice constant (-0.3%), with a cutoff of 420 eV. Its points began at r²SCAN+rVV10's, and it had no search of its own for other sites or paths.", "HSE06+D3(BJ)": "Single points on r²SCAN+rVV10's structures, at 420 eV, with the search for lower electronic states. D3 has its published weights, under which its coefficients can jump along a path, so the barriers are HSE06's without it. Only each route's highest saddle was repeated.", "search": "The learned potential PET-MAD-S v1.6.0 and then PET-OMat-S v1.0.0, corrected to this case's 28 r²SCAN+rVV10 points, proposed the structures. From 8 unlike places it found 1 site and traced 1 path between sites. Exchange with the surface's atoms isn't covered. Every energy here is DFT's, but which sites a saddle joins, and the stability of each point in other directions, rest on that corrected potential.", "left_out": "The energies have no zero-point or thermal part, and no spin–orbit coupling. The cell is neutral, and the surface has no defects but those named."}, "known_errors": ["Against 87 measured barriers on flat faces, mostly of metals, r²SCAN+rVV10's median error is 26% (0.08 eV), more often too high than too low, which misses our mark of 20%. Between cases that share an adatom or a substrate and differ by over 0.1 eV, it has the right order in 169 of 186 pairs, with a mean error of 47% of the mean difference. The measurements have errors too, and those of different laboratories sometimes differ severalfold. Only 9 of them aren't on metals (Ge(001), Si(001), TiO2(110), graphene), and there the median error is 31% (0.09 eV), or 26% in PBEsol.", "Against 26 measured adsorption energies of metal atoms, nearly all on metals, r²SCAN+rVV10's median error is 26% (0.53 eV; always guessing the measured median gives 15%), and it binds too strongly in 21. That misses our mark of 10%.", "A harder search from other starts, begun on another potential, was made for 10 random cases of this sort. It changed 1 of 8 barriers by over 0.03 eV (+0.03 eV), and 1 more had a value in only one of the searches. Rearranged structures are only met by chance, and it met one over 0.1 eV below the usual search's lowest in none of those cases. In one its lowest site was 0.4 eV (15%) higher.", "In 5 random cases on sheets, a wider cell changed barriers by a mean of 0.01 eV (2% of their mean size) and at most 0.02 eV, and adsorption energies by a mean of 0.03 eV (1% of their mean size) and at most 0.08 eV. In 1 case the larger cell gave no barrier."], "meanings": "An adsorption energy is from the clean slab and the free atom, and is negative where the atom binds. A barrier for hopping is the highest saddle on the lowest route that was found from the adatom's lowest site to a copy of it, less that site's energy. A structure counts as rearranged, and not as a site, if an atom of the slab has left its place, or if the adatom lies over 2 Å below where it would touch the slab from above (by covalent radii).", "doubts": ["Some of these results are doubtful; see the notes after them."], "energies_eV": {"adsorption energy": {"r²SCAN+rVV10": -6.42, "rev-vdW-DF2": -7.222, "PBEsol": -7.473, "HSE06+D3(BJ)": -6.038}, "adsorption energy in the rearranged structure": {"r²SCAN+rVV10": -7.052}}, "not_found": ["r²SCAN+rVV10 has no barrier for hopping in the easiest direction, as the paths that were tried lead down into a rearranged structure."], "agreement_between_methods": ["The adsorption energy spans 1.435 eV among these 4 methods, or 21% of their mean size.", "They agree on the sign of each energy that more than one of them gives."], "sites_and_saddles_in_r²SCAN+rVV10": {"lowest site": {"nearest_neighbours_A": "1 S at 2.28, 2 S at 2.29, 1 Sn at 2.69", "height_over_the_clean_slab's_outermost_atom_A": 0.3, "most_displaced_atom_of_the_slab": "Sn, by 0.93 Å, with its neighbours 3 S at 2.42, 1 Ta at 2.69 Å", "adatom's_Bader_charge_e": 1.65, "adatom's_Hirshfeld_moment_muB": 0.47, "cell's_moment_muB": 1.0, "atoms_around_the_adatom_A": "Ta 0.00 0.00 0.00; S 1.97 1.14 0.04; S -1.97 1.17 0.03; S 0.03 -2.29 0.04; Sn 0.01 0.00 -2.69; Sn -1.88 -3.19 -1.75; Sn -3.70 -0.03 -1.75; Sn 3.73 -0.02 -1.77; Sn 1.84 3.24 -1.77; Sn 1.91 -3.20 -1.79; Sn -1.81 3.25 -1.79; S -1.98 -1.14 -3.46; S 0.00 2.30 -3.48; S 1.99 -1.15 -3.48"}, "rearranged structure": {"energy_over_the_lowest_site_eV": -0.632, "nearest_neighbours_A": "1 S at 2.15, 2 S at 2.37, 2 Sn at 2.80", "height_over_the_clean_slab's_outermost_atom_A": 0.23, "most_displaced_atom_of_the_slab": "S, by 2.00 Å, with its neighbours 1 Ta at 2.15 Å", "adatom's_Bader_charge_e": 1.7, "adatom's_Hirshfeld_moment_muB": -0.01, "cell's_moment_muB": 1.0, "highest_filled_and_lowest_empty_level_at_the_sampled_k_points_from_the_vacuum_eV": {"r²SCAN+rVV10": [-5.84, -5.57]}, "atoms_around_the_adatom_A": "Ta 0.00 0.00 0.00; S 0.00 1.32 1.70; S -1.78 -1.57 -0.04; S 1.78 -1.57 -0.04; Sn -1.81 0.98 -1.90; Sn 1.81 0.98 -1.90; Sn 0.00 -2.50 -1.93; S 0.00 -0.47 -3.37; S -3.69 1.93 -0.27; S 3.70 1.93 -0.27"}}, "clean_surface": {"band_edges_on_a_Γ_centred_3x3_mesh_from_the_vacuum_eV": {"r²SCAN+rVV10": [-7.12, -5.16], "HSE06+D3(BJ)": [-7.41, -4.94]}, "the_same_at_the_k_points_of_the_adatom's_runs,_which_can_miss_the_edges": {"r²SCAN+rVV10": [-7.12, -5.16], "HSE06+D3(BJ)": [-7.41, -4.94]}}, "free_atom": {"moment_muB": {"r²SCAN+rVV10": 3.0, "rev-vdW-DF2": 3.0, "PBEsol": 3.0, "HSE06+D3(BJ)": 3.0}}, "notes_on_the_results": {"doubts": ["The search met a structure in which the atom has gone beneath the surface, or displaced or reacted with its atoms, and which is 0.63 eV lower in r²SCAN+rVV10. So any barriers are those of a metastable adatom, and the barrier to that structure, which wasn't calculated, may be lower.", "In r²SCAN+rVV10 the lowest site has partly filled or nearly touching levels, so the energy and moment there may depend on the cell and the k-mesh, and no polaron was sought.", "For the lowest site, the program warned in HSE06+D3(BJ) of excitonic instability.", "In HSE06+D3(BJ) the lowest site has partly filled or nearly touching levels, so the energy and moment there may depend on the cell and the k-mesh, and no polaron was sought."]}, "run_times": ["r²SCAN+rVV10 scan of a sheet's lattice constant in the DFT code (3 atoms): 14 s on 8 vCPUs (AMD EPYC).", "r²SCAN+rVV10 relaxation of a clean slab (48 atoms): 58 s on 16 vCPUs (AMD EPYC).", "search for sites and paths on the learned potential PET-MAD-S v1.6.0 (49 atoms): 133 s on 8 vCPUs (AMD EPYC).", "r²SCAN+rVV10 single points that steer the search in the DFT code, 6 runs (49 atoms): 58 to 268 s each on 16 vCPUs (AMD EPYC, Intel Xeon).", "search for sites and paths on the learned potential PET-OMat-S v1.0.0, corrected to the DFT points so far, 3 runs (49 atoms): 98 to 765 s each on 8 vCPUs (AMD EPYC, Intel Xeon).", "r²SCAN+rVV10 points that settle a minimum, and its search for lower states, in the DFT code, 2 runs (49 atoms): 266 to 520 s each on 16 vCPUs (AMD EPYC).", "r²SCAN+rVV10 points that settle a saddle, and its search for lower states, in the DFT code (49 atoms): 226 s on 16 vCPUs (AMD EPYC).", "r²SCAN+rVV10 single point of a clean slab, with the search for lower states, in the DFT code (48 atoms): 44 s on 16 vCPUs (AMD EPYC).", "r²SCAN+rVV10 states of a free atom in the DFT code (1 atoms): 49 s on 8 vCPUs (AMD EPYC).", "r²SCAN+rVV10 single point of a clean slab, for its band edges, in the DFT code (48 atoms): 8 s on one H200.", "rev-vdW-DF2 scan of a sheet's lattice constant in the DFT code (3 atoms): 21 s on 8 vCPUs (AMD EPYC).", "rev-vdW-DF2 relaxation of a clean slab, 2 runs (48 atoms): 14 to 67 s each on 16 vCPUs (AMD EPYC).", "rev-vdW-DF2 single point of a clean slab, with the search for lower states, in the DFT code (48 atoms): 38 s on 16 vCPUs (AMD EPYC).", "rev-vdW-DF2 states of a free atom in the DFT code (1 atoms): 31 s on 8 vCPUs (AMD EPYC).", "rev-vdW-DF2 points that settle a minimum, and its search for lower states, in the DFT code (49 atoms): 515 s on 16 vCPUs (Intel Xeon).", "PBEsol scan of a sheet's lattice constant in the DFT code (3 atoms): 15 s on 8 vCPUs (AMD EPYC).", "PBEsol relaxation of a clean slab, 2 runs (48 atoms): 8 to 37 s each on 16 vCPUs (AMD EPYC).", "PBEsol single point of a clean slab, with the search for lower states, in the DFT code (48 atoms): 32 s on 16 vCPUs (AMD EPYC).", "PBEsol states of a free atom in the DFT code (1 atoms): 16 s on 8 vCPUs (AMD EPYC).", "PBEsol points that settle a minimum, and its search for lower states, in the DFT code (49 atoms): 226 s on 16 vCPUs (Intel Xeon).", "HSE06+D3(BJ) single point of a clean slab, with the search for lower states, in the DFT code (48 atoms): 22 s on one H200.", "HSE06+D3(BJ) states of a free atom in the DFT code (1 atoms): 51 s on 8 vCPUs (AMD EPYC).", "HSE06+D3(BJ) single point of a clean slab, for its band edges, in the DFT code (48 atoms): 8 s on one H200.", "HSE06+D3(BJ) single points, with the search for lower states, in the DFT code (49 atoms): 29 s on one H100."]}